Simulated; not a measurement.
{"formula": "Co3PtN", "space_group": "Pm-3m", "property": "optical response and colour of a metal", "method": {"name": "r²SCAN", "program": "dft", "known_error": "In our tests on 21 metals, its reflectance near 633 nm missed the measured one by 4 percentage points in the median, but by 19 to 28 in copper, TiN and AuAl₂, and in an earlier test by 38 in VN."}, "notes": ["The spectrum is that of independent particles, without local fields or spin–orbit coupling. The free electrons' damping isn't calculated, but taken as 0.1 eV. The transitions between bands are smeared by 0.1 eV, and their lifetimes, which would smooth peaks and dips, are left out.", "A reflectance is a flat surface's at normal incidence, and the colour is that of its mirror reflection in daylight. They and ε are means over polarisations. The film is free-standing and has that mean ε, and the sunlight is AM1.5G. The sphere is far smaller than the wavelength, and a value for a range is a mean over photon energy. The dip is the lowest clear local minimum from 390 to 750 nm, and its place is only rough.", "These are the figures of the magnetic order that is given, and can change much with that order. The plasma energy and colour can be far off if the moments are false.", "The lowest plasmon is taken as the first energy at which ε₁ rises through zero with an ε₂ under 2, or under 5 if that zero is sharp. The strongest peak of energy loss can lie far higher. Over 8 eV ε₁ often grazes zero, so the plasmon can be many eV wide, and another zero could have counted. Its energy hasn't been tested against measurement.", "The remaining notes are on the crystal's structure and ground state.", "r²SCAN can give a metal moments that are too large, or that the real one lacks, and can choose the wrong order."], "structure": {"cell": {"a": 3.791}, "sites": [["Co", "3c", 0, 0.5, 0.5], ["Pt", "1a", 0, 0, 0], ["N", "1b", 0.5, 0.5, 0.5]], "relaxed_in": "r²SCAN", "starting_structure": "a calculated one from the Open Quantum Materials Database"}, "values": {"unscreened_plasma_energy_of_free_electrons_eV": 3.52, "lowest_plasmon_eV": 20.05, "interband_onset_eV": null, "reflectance_percent": {"450 nm": 50, "550 nm": 57, "633 nm": 57, "650 nm": 58}, "permittivity_at_633_nm": {"ε1": 1.3, "ε2": 26}, "dip_in_reflectance": {"wavelength_nm": 390, "reflectance_percent": 42}, "interband_ε2": {"0.5 eV": 32, "0.75 eV": 36, "1 eV": 33, "1.25 eV": 30, "1.5 eV": 28, "2 eV": 26, "3 eV": 11, "5 eV": 10}, "colour_CIELAB": {"L*": 81, "a*": -6, "b*": 6, "C*": 8}, "sunlight_absorbed_by_an_opaque_piece_percent": 43, "daylight_through_a_10_nm_film_percent": 18, "absorption_of_a_small_sphere_in_water_um2_per_um3": {"400 to 700 nm": 15, "700 to 1350 nm": 4.1}, "mean_interband_ε2_from_800_to_2500_nm": 32}, "ground_state": {"method": "r²SCAN", "program": "dft", "energy_above_hull_meV_per_atom": 58, "magnetic_order": "ferromagnetic"}, "notes_on_the_results": {"notes": ["The mean ε₁ first rises through zero at 0.59 eV, but with an ε₂ of 39 that is too damped to count as a plasmon. The lowest zero that is sharp, or has little loss, is the plasmon at 20.05 eV.", "Up to 8 eV, the mean ε₂ of the transitions between bands has local peaks of 14 at 4.1 eV and 8.1 at 6.2 eV. It is already over 1 at 0.3 eV, the lowest energy that is looked at, so no onset is given. A clear window, in which it stays under 1 just above the plasmon, is looked for only where the plasmon lies under 5 eV.", "Between 0.5 and 5 eV, a small sphere of it in water absorbs with its most prominent peak at 2.80 eV, where its cross-section for each volume is 27 μm² per μm³ and ε is −1.8 + 11i. By 5 eV that cross-section has risen further, to 52. The sphere's plasmon needs ε₁ near −3.5 and a small ε₂."]}, "run_times": {"this_property": ["r²SCAN single point with independent-particle optics (5 atoms, 1,458 k-points, 79 bands, k·p interpolation between the k-points, spin-polarised): 52 s on 4 vCPUs (AMD EPYC)."]}}